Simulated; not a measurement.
{"formula": "NbCrIr6", "space_group": "P-6m2", "property": "electric field gradients and quadrupole couplings", "method": {"name": "r²SCAN", "program": "dft", "known_error": "These runs use the DFT code's usual PAW data, as the ground state did."}, "notes": ["The gradients are for atoms at rest. Vzz is the tensor's principal value of largest size. A coupling is the size of eQVzz/h, for the isotope's tabulated quadrupole moment Q (Stone, IAEA, INDC(NDS)-0833, 2021). A site's number counts its element's sites in the structure's order.", "Spin–orbit coupling is left out, which can move the gradients at and beside Ir. In our tests it moved some heavy elements' by next to nothing, and Bi's in Bi₂Se₃ by over half.", "The gradients are those of the magnetic state, whose order, uneven filling of the orbitals or slight distortion can give a site a gradient or an asymmetry that the structure's symmetry forbids. Where it makes a site's atoms differ, the largest is given. An NQR line leaves out the hyperfine field of that order, which would split it.", "The remaining notes are on the crystal's structure and ground state.", "r²SCAN puts the magnetic metals Cr, Fe and Co too low in energy beside many of their compounds, so one that has been made can seem unstable, most of all where that element is among its competing phases.", "r²SCAN can give a metal moments that are too large, or that the real one lacks, and can choose the wrong order."], "caution": "Some of these results are doubtful; see the notes after them.", "values": {"sites": {"Nb": {"Vzz_1e21_V_per_m2": -2.96, "asymmetry": 0.0, "isotope": "93Nb", "quadrupole_coupling_size_MHz": 22.9, "highest_NQR_line_MHz": 3.81}, "Cr": {"Vzz_1e21_V_per_m2": -0.88, "asymmetry": 0.0, "isotope": "53Cr", "quadrupole_coupling_size_MHz": 3.18, "highest_NQR_line_MHz": 1.59}, "Ir1": {"Vzz_1e21_V_per_m2": -3.07, "asymmetry": 0.68, "Vzz_axis": "along c", "isotope": "191Ir", "quadrupole_coupling_size_MHz": 60.5, "highest_NQR_line_MHz": 32.5}, "Ir2": {"Vzz_1e21_V_per_m2": -6.98, "asymmetry": 0.98, "isotope": "191Ir", "quadrupole_coupling_size_MHz": 138, "highest_NQR_line_MHz": 79.1}}}, "structure": {"cell": {"a": 5.494, "c": 4.387}, "sites": [["Nb", "1a", 0, 0, 0], ["Cr", "1d", "1/3", "2/3", 0.5], ["Ir", "3j", 0.4971, 0.5029, 0], ["Ir", "3k", 0.8297, 0.1703, 0.5]], "relaxed_in": "r²SCAN", "starting_structure": "a calculated one from the Open Quantum Materials Database"}, "ground_state": {"method": "r²SCAN", "program": "dft", "energy_above_hull_meV_per_atom": 51, "magnetic_order": "antiferromagnetic"}, "notes_on_the_results": {"notes": ["At Ir1, a coarser mesh of k-points changes the gradient by 9%.", "At Ir2, a coarser mesh of k-points changes the gradient by 8%.", "By Löwdin's projections in the DFT code, Ir1's d orbitals hold 7.88 electrons, and dxy + dx²−y² − (dxz + dyz)/2 − dz² is 0.00, with z along the axis of Vzz; Ir2's d orbitals hold 7.87 electrons, and dxy + dx²−y² − (dxz + dyz)/2 − dz² is +0.02, with z along the axis of Vzz. These counts move charge from anions to cations, so they compare only between sites with like neighbours, and to about 0.03 electron. A positive imbalance makes Vzz more positive, but uneven p orbitals, which aren't counted, often outweigh it.", "The gradient at Ir1 and Ir2 is less sure than the known error says.", "At Nb and Cr, a coarser mesh of k-points may change the gradient by up to a quarter, or by 0.04 × 10²¹ V/m² where it is small.", "Where the asymmetry is near 1, Vzz's sign and axis say little."]}, "run_times": {"this_property": ["r²SCAN single point with electric field gradients (16 atoms, 1,152 k-points, spin-polarised): 2.1 min on 16 vCPUs (Intel Xeon).", "r²SCAN single point with electric field gradients on a coarser k-mesh as a check (16 atoms, 486 k-points, spin-polarised): 2.8 min on 4 vCPUs (Intel Xeon).", "r²SCAN single point (16 atoms, 486 k-points, spin-polarised): 39 s on 16 vCPUs (AMD EPYC).", "Together these used 55 vCPU-minutes."]}}